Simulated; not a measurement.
{"material": "Ba(110) on LaAlO₃(10−10) (rhombohedral perovskite structure)", "family": "metal films on oxides and halides", "design": {"metal": "Ba(110)", "substrate": "LaAlO3(10-10)"}, "interface": "Ba(110) on LaAlO₃(10−10) (rhombohedral perovskite structure)", "metal_structure": "bcc", "model": "A clean film on a clean face, at 0 K. It is strained to a common cell with at least six of its atoms to a layer, and never to a smaller one or a multiple of that, even where the two lattices match, so it usually meets the face at many different sites. The work of adhesion is the work to part them, or twice the metal's surface energy if that is less. The contact angle follows from it by the Young–Dupré equation.", "method": "r²SCAN+rVV10 with PAW at 450 eV, in the DFT code. The learned potential PET-MAD searched for the face's reconstruction and the film's placing, and DFT relaxed the lowest that it found, with the ceramic's lower half held and the film's outer layers rigid. There is no dipole correction. Each material's crystal and surface energy, and an insulator's band edges, were calculated once beforehand, and aren't among this design's timed runs.", "check_against_measurements": {"summary": "The work of adhesion was compared with published wetting, mostly read at second hand (Harding 1970, Ogino 1973, Li 1992, Gladkikh 2015, and others). Nearly all is of liquid drops, whose works were divided by 0.78, the median ratio of the liquids' measured tensions to the calculated surface energies. On 46 pairs, changes were 0.73 J/m² off, against 0.84 for predicting none, but changes of substrate alone were no better than predicting none, and Fe, Co and Ni on silica came out about 1 J/m² too low. So the least change is supported only for a change of metal. A single contact angle, fitted to all pairs, does better, at 0.60. Pairs that reacted in the laboratory were left out, though some are allowed here, such as Ti on MgO. The angle was not scored, and the height and the barrier are unchecked. Three pairs that were found later, on Y₂O₃ and BaTiO₃, were missed by 0.4 to 0.6 J/m², and leave those figures nearly as they are. Only 16 of the listed crystals were compared, so the rest are unchecked, as are films of Sb, Bi and compounds.", "properties": {"work of adhesion": {"bar": "missed, with an error in a change of 0.73 J/m² where at most 0.45 was allowed, and 73% of signs right where 80% were needed", "least_change_taken_as_resolved": "0.8 J/m²"}}, "failed": {"a work of adhesion's change between two substrates": "an error in a change of 0.68 J/m², against a bar of 0.45 and 0.60 for predicting no change"}}, "warnings": ["A barrier below about 1 eV may be no barrier at all, since r²SCAN's Fermi level stops near its own conduction edge, which lies up to 0.8 eV below HSE06's."], "caution": "Some of these results are doubtful; see the notes after them.", "work_of_adhesion_J_per_m2": 0.8, "work_to_part_J_per_m2": 1.0, "work_to_part_before_sides_relax_J_per_m2": 1.93, "work_to_part_by_PET_MAD_J_per_m2": 0.86, "given_back_as_sides_relax_J_per_m2": {"film": 0.22, "ceramic": 0.7}, "contact_angle_degrees": 0, "metal_surface_energy_J_per_m2": 0.4, "ceramic_surface_energy_mean_of_both_faces_J_per_m2": 1.86, "first_layer_above_highest_ceramic_atom_angstrom": 1.53, "first_layer_to_nearest_ceramic_atom": {"Ba–O": {"least_angstrom": 2.46, "mean_angstrom": 2.66, "film_atoms": 8, "film_atoms_near_the_least": 8, "near_means_within_angstrom": 0.35}, "Ba–La": {"least_angstrom": 3.64, "mean_angstrom": 3.8, "film_atoms": 8, "film_atoms_near_the_least": 7, "near_means_within_angstrom": 0.35}, "Ba–Al": {"least_angstrom": 3.37, "mean_angstrom": 3.56, "film_atoms": 8, "film_atoms_near_the_least": 6, "near_means_within_angstrom": 0.35}}, "in_the_top_angstrom_of_a_cell_of_the_bare_face": "2 O and 2 La", "area_angstrom2": 140.0, "film_principal_strains": [0.0186, -0.0315], "angle_as_laid_between_film_shortest_in_plane_bond_and_face_shortest_repeat_degrees": 22.2, "k_mesh": [3, 2, 1], "electron_barrier_with_HSE06_edges_eV": 0.73, "ceramic_HSE06_gap_on_its_mesh_eV": 5.29, "barrier_range_over_the_middle_atoms_eV": 0.42, "barrier_definition": "The bulk's HSE06 conduction edge, lined up on the electrostatic potential at the slab's middle atoms, less the slab's r²SCAN+rVV10 Fermi level. The range is the span of those atoms' line-ups. That span is between single sites of a thin, relaxed slab, and isn't the mean's error. In 173 test designs the innermost atoms alone moved the mean by at most about 0.25 eV.", "bulk_HSE06_and_r2SCAN_edges_seconds_on_16_CPUs": 36, "crystals": ["LaAlO₃ is indexed in R-3c, with a = 5.353 Å, c = 13.077 Å, as DFT relaxed it. It started from the Crystallography Open Database's entry 1521190, which PET-MAD relaxed first."], "structure_relaxed_by_PET_MAD": {"cell_angstrom": [[-4.056, 9.908, 0.0], [-12.102, -4.954, 0.0], [0.0, 0.0, 33.27]], "elements": ["O", "O", "O", "O", "O", "O", "La", "La", "La", "La", "Al", "Al", "Al", "Al", "O", "O", "O", "O", "O", "O", "O", "O", "O", "O", "O", "O", "La", "La", "La", "La", "Al", "Al", "Al", "Al", "O", "O", "O", "O", "O", "O", "O", "O", "O", "O", "O", "O", "La", "La", "La", "La", "Al", "Al", "Al", "Al", "O", "O", "O", "O", "O", "O", "O", "O", "O", "O", "O", "O", "La", "La", "La", "La", "Al", "Al", "Al", "Al", "O", "O", "O", "O", "O", "O", "O", "O", "O", "O", "O", "O", "La", "La", "La", "La", "Al", "Al", "Al", "Al", "O", "O", "O", "O", "O", "O", "O", "O", "O", "O", "O", "O", "La", "La", "La", "La", "Al", "Al", "Al", "Al", "O", "O", "O", "O", "O", "O", "Ba", "Ba", "Ba", "Ba", "Ba", "Ba", "Ba", "Ba", "Ba", "Ba", "Ba", "Ba", "Ba", "Ba", "Ba", "Ba", "Ba", "Ba", "Ba", "Ba", "Ba", "Ba", "Ba", "Ba", "Ba", "Ba", "Ba", "Ba", "Ba", "Ba", "Ba", "Ba"], "positions_angstrom": [[-9.143, -3.412, 5.501], [-11.171, 1.542, 5.501], [-4.887, 3.45, 5.5], [-6.915, 8.405, 5.5], [-2.165, 1.704, 6.619], [-4.193, 6.659, 6.619], [-11.232, 6.929, 6.414], [-9.204, 1.975, 6.414], [-1.154, -0.43, 6.414], [-3.182, 4.524, 6.414], [-4.099, -1.662, 6.667], [-6.127, 3.293, 6.667], [-14.195, 5.744, 6.666], [-12.167, 0.79, 6.666], [-8.427, -0.256, 6.62], [-10.455, 4.698, 6.62], [-12.676, -0.862, 6.94], [-14.704, 4.093, 6.94], [-5.618, -0.837, 6.94], [-7.646, 4.117, 6.94], [-6.52, 1.701, 7.312], [-8.548, 6.655, 7.312], [-11.534, -3.302, 7.31], [-13.562, 1.652, 7.31], [-11.018, 1.032, 8.05], [-13.046, 5.987, 8.05], [-4.028, 1.285, 8.011], [-6.056, 6.24, 8.011], [-10.05, -1.262, 8.011], [-12.078, 3.692, 8.011], [-1.026, 2.49, 7.869], [-3.054, 7.444, 7.869], [-7.066, -0.016, 7.87], [-9.094, 4.938, 7.87], [-3.108, -1.03, 8.05], [-5.136, 3.924, 8.05], [-7.554, -1.738, 8.636], [-9.582, 3.216, 8.636], [-2.582, 3.373, 8.636], [-4.61, 8.328, 8.636], [-1.46, 0.888, 8.992], [-3.488, 5.842, 8.992], [-8.498, 0.82, 8.993], [-10.526, 5.774, 8.993], [-5.961, 0.223, 9.473], [-7.989, 5.178, 9.473], [-11.146, -4.558, 9.594], [-13.174, 0.396, 9.594], [-9.148, 7.82, 9.595], [-7.12, 2.866, 9.595], [-12.11, 6.608, 9.596], [-10.082, 1.654, 9.596], [-2.006, -0.817, 9.596], [-4.034, 4.137, 9.596], [-12.173, -1.861, 9.473], [-14.201, 3.093, 9.473], [-4.518, 2.408, 10.194], [-6.546, 7.362, 10.194], [-9.612, -2.408, 10.194], [-11.64, 2.546, 10.194], [-10.585, 0.067, 10.478], [-12.619, 5.018, 10.483], [-3.475, -0.037, 10.479], [-5.512, 4.911, 10.484], [-2.976, 4.375, 11.167], [-5.03, 9.341, 11.218], [-8.011, -0.391, 10.994], [-10.037, 4.574, 10.993], [-1.96, 2.094, 10.994], [-3.982, 7.045, 10.988], [-5.041, 0.801, 11.04], [-7.079, 5.766, 11.048], [-11.111, -1.631, 11.047], [-13.135, 3.308, 11.044], [-7.131, -2.736, 11.167], [-9.175, 2.204, 11.224], [-11.628, -3.316, 11.791], [-13.63, 1.631, 11.767], [-6.596, 1.632, 11.784], [-8.613, 6.609, 11.769], [-5.523, -0.778, 11.976], [-7.583, 4.178, 11.991], [-12.562, -0.851, 11.99], [-14.615, 4.079, 11.977], [-10.045, -1.347, 12.661], [-12.078, 3.575, 12.67], [-3.044, -1.238, 12.574], [-5.058, 3.718, 12.539], [-13.137, 6.193, 12.534], [-11.119, 1.221, 12.576], [-16.152, 4.927, 12.818], [-14.095, -0.01, 12.789], [-6.027, -2.46, 12.783], [-8.094, 2.501, 12.823], [-4.09, 1.346, 12.666], [-6.137, 6.326, 12.66], [-8.585, 0.786, 13.492], [-10.6, 5.759, 13.37], [-1.539, 0.839, 13.504], [-3.539, 5.797, 13.357], [-2.453, 3.354, 13.64], [-4.502, 8.26, 13.704], [-7.462, -1.639, 13.63], [-9.538, 3.334, 13.733], [-6.744, 2.867, 14.14], [-8.801, 7.804, 14.179], [-12.01, -2.098, 14.125], [-14.07, 2.905, 14.108], [-6.026, 0.493, 14.087], [-8.008, 5.415, 14.139], [-8.963, -0.864, 14.033], [-11.045, 4.194, 14.008], [-2.974, 1.74, 14.028], [-4.956, 6.587, 13.993], [-10.86, -4.338, 14.138], [-12.943, 0.661, 14.187], [-4.041, 1.414, 15.37], [-5.841, 5.779, 15.262], [-9.96, -1.476, 15.328], [-12.175, 4.047, 15.327], [-17.464, 10.334, 16.964], [-18.388, 6.164, 17.368], [-17.237, 2.226, 17.319], [-21.877, 8.238, 16.593], [-21.534, 2.938, 16.927], [-22.406, -1.226, 17.314], [-25.35, 4.744, 17.396], [-13.818, 5.787, 16.601], [-11.315, 2.089, 20.909], [-15.585, 7.769, 20.585], [-15.219, 3.477, 20.587], [-19.618, 9.049, 20.707], [-19.391, 4.561, 20.931], [-19.62, 0.354, 20.546], [-23.292, 5.969, 20.614], [-23.639, 1.62, 20.714], [-17.445, 10.548, 24.228], [-17.437, 6.213, 24.228], [-17.429, 1.878, 24.228], [-21.476, 7.452, 24.228], [-21.468, 3.117, 24.228], [-21.46, -1.218, 24.228], [-25.508, 4.355, 24.228], [-13.397, 4.974, 24.228], [-11.373, 2.188, 27.77], [-15.421, 7.761, 27.77], [-15.413, 3.426, 27.77], [-19.461, 9.0, 27.77], [-19.452, 4.665, 27.77], [-19.444, 0.33, 27.77], [-23.492, 5.903, 27.77], [-23.484, 1.568, 27.77]]}, "structure_relaxed_by_DFT": {"cell_angstrom": [[-4.056, 9.908, 0.0], [-12.102, -4.954, 0.0], [0.0, 0.0, 33.27]], "elements": ["O", "O", "O", "O", "O", "O", "La", "La", "La", "La", "Al", "Al", "Al", "Al", "O", "O", "O", "O", "O", "O", "O", "O", "O", "O", "O", "O", "La", "La", "La", "La", "Al", "Al", "Al", "Al", "O", "O", "O", "O", "O", "O", "O", "O", "O", "O", "O", "O", "La", "La", "La", "La", "Al", "Al", "Al", "Al", "O", "O", "O", "O", "O", "O", "O", "O", "O", "O", "O", "O", "La", "La", "La", "La", "Al", "Al", "Al", "Al", "O", "O", "O", "O", "O", "O", "O", "O", "O", "O", "O", "O", "La", "La", "La", "La", "Al", "Al", "Al", "Al", "O", "O", "O", "O", "O", "O", "O", "O", "O", "O", "O", "O", "La", "La", "La", "La", "Al", "Al", "Al", "Al", "O", "O", "O", "O", "O", "O", "Ba", "Ba", "Ba", "Ba", "Ba", "Ba", "Ba", "Ba", "Ba", "Ba", "Ba", "Ba", "Ba", "Ba", "Ba", "Ba", "Ba", "Ba", "Ba", "Ba", "Ba", "Ba", "Ba", "Ba", "Ba", "Ba", "Ba", "Ba", "Ba", "Ba", "Ba", "Ba"], "positions_angstrom": [[-9.143, -3.412, 5.501], [-11.171, 1.542, 5.501], [-4.887, 3.45, 5.5], [-6.915, 8.405, 5.5], [-2.165, 1.704, 6.619], [-4.193, 6.659, 6.619], [-11.232, 6.929, 6.414], [-9.204, 1.975, 6.414], [-1.154, -0.43, 6.414], [-3.182, 4.524, 6.414], [-4.099, -1.662, 6.667], [-6.127, 3.293, 6.667], [-14.195, 5.744, 6.666], [-12.167, 0.79, 6.666], [-8.427, -0.256, 6.62], [-10.455, 4.698, 6.62], [-12.676, -0.862, 6.94], [-14.704, 4.093, 6.94], [-5.618, -0.837, 6.94], [-7.646, 4.117, 6.94], [-6.52, 1.701, 7.312], [-8.548, 6.655, 7.312], [-11.534, -3.302, 7.31], [-13.562, 1.652, 7.31], [-11.018, 1.032, 8.05], [-13.046, 5.987, 8.05], [-4.028, 1.285, 8.011], [-6.056, 6.24, 8.011], [-10.05, -1.262, 8.011], [-12.078, 3.692, 8.011], [-1.026, 2.49, 7.869], [-3.054, 7.444, 7.869], [-7.066, -0.016, 7.87], [-9.094, 4.938, 7.87], [-3.108, -1.03, 8.05], [-5.136, 3.924, 8.05], [-7.554, -1.738, 8.636], [-9.582, 3.216, 8.636], [-2.582, 3.373, 8.636], [-4.61, 8.328, 8.636], [-1.46, 0.888, 8.992], [-3.488, 5.842, 8.992], [-8.498, 0.82, 8.993], [-10.526, 5.774, 8.993], [-5.961, 0.223, 9.473], [-7.989, 5.178, 9.473], [-11.146, -4.558, 9.594], [-13.174, 0.396, 9.594], [-9.148, 7.82, 9.595], [-7.12, 2.866, 9.595], [-12.11, 6.608, 9.596], [-10.082, 1.654, 9.596], [-2.006, -0.817, 9.596], [-4.034, 4.137, 9.596], [-12.173, -1.861, 9.473], [-14.201, 3.093, 9.473], [-4.518, 2.408, 10.194], [-6.546, 7.362, 10.194], [-9.612, -2.408, 10.194], [-11.64, 2.546, 10.194], [-10.594, 0.064, 10.507], [-12.583, 5.017, 10.479], [-3.459, -0.014, 10.479], [-5.513, 4.911, 10.503], [-2.968, 4.341, 11.174], [-5.006, 9.344, 11.136], [-8.058, -0.417, 11.099], [-10.09, 4.544, 11.022], [-2.012, 2.074, 11.017], [-4.042, 7.034, 11.095], [-5.042, 0.832, 11.039], [-7.08, 5.768, 11.057], [-11.108, -1.645, 11.059], [-13.118, 3.305, 11.04], [-7.128, -2.739, 11.144], [-9.182, 2.258, 11.174], [-11.67, -3.334, 11.689], [-13.681, 1.615, 11.676], [-6.632, 1.638, 11.676], [-8.665, 6.581, 11.69], [-5.503, -0.774, 11.921], [-7.606, 4.186, 12.024], [-12.593, -0.885, 12.027], [-14.575, 4.127, 11.919], [-10.023, -1.455, 12.653], [-12.036, 3.511, 12.645], [-3.023, -1.27, 12.701], [-5.124, 3.84, 12.806], [-13.149, 6.215, 12.712], [-11.076, 1.111, 12.802], [-16.144, 4.964, 12.664], [-14.151, 0.026, 12.716], [-6.037, -2.47, 12.674], [-8.079, 2.448, 12.712], [-4.134, 1.451, 12.643], [-6.174, 6.386, 12.646], [-8.57, 0.73, 13.301], [-10.634, 5.736, 13.411], [-1.572, 0.847, 13.395], [-3.601, 5.87, 13.299], [-2.571, 3.39, 13.777], [-4.481, 8.319, 13.499], [-7.462, -1.628, 13.514], [-9.565, 3.22, 13.78], [-6.889, 2.635, 14.116], [-8.906, 7.715, 14.072], [-11.951, -2.049, 14.129], [-14.112, 2.908, 14.046], [-6.025, 0.428, 14.044], [-7.958, 5.471, 14.128], [-9.019, -0.846, 14.238], [-11.049, 4.136, 14.004], [-2.988, 1.699, 13.991], [-5.028, 6.674, 14.238], [-11.054, -4.314, 14.07], [-13.176, 0.728, 14.121], [-3.861, 0.871, 15.228], [-5.576, 5.012, 14.862], [-10.586, -0.068, 14.86], [-12.257, 4.089, 15.232], [-18.901, 9.739, 16.099], [-20.539, 5.916, 17.642], [-18.331, 0.976, 17.298], [-24.899, 7.081, 16.072], [-22.907, 2.238, 16.036], [-24.78, -1.155, 17.638], [-26.581, 3.819, 17.302], [-16.906, 4.65, 15.994], [-12.454, 1.158, 20.811], [-17.053, 6.932, 20.326], [-16.367, 2.839, 20.524], [-20.994, 8.529, 20.864], [-20.541, 3.536, 20.871], [-21.129, -0.522, 20.313], [-24.402, 5.305, 20.533], [-24.997, 1.18, 20.973], [-18.784, 9.865, 24.21], [-18.776, 5.53, 24.21], [-18.768, 1.196, 24.21], [-22.816, 6.769, 24.21], [-22.808, 2.434, 24.21], [-22.8, -1.901, 24.21], [-26.847, 3.673, 24.21], [-14.737, 4.292, 24.21], [-12.713, 1.505, 27.752], [-16.761, 7.079, 27.752], [-16.752, 2.744, 27.752], [-20.8, 8.317, 27.752], [-20.792, 3.982, 27.752], [-20.784, -0.353, 27.752], [-24.832, 5.221, 27.752], [-24.823, 0.886, 27.752]]}, "work_of_adhesion_is_capped": "The calculated work to part is larger than the metal's own work of cohesion, so the work of adhesion is the latter. The work to part is the interface's, and a margin of under about 0.1 J/m² doesn't settle which would break first.", "notes_on_the_results": {"warnings": ["The first layer's atoms have moved sideways against one another by 1.1 Å in rms, so that layer has turned or rearranged under the rest of the film, and the results are for that structure. In PET-MAD this placing takes 0.86 J/m² to part, against a median of 0.86 for all 16.", "Relaxed from where they part, the two sides would give 1.09 J/m². The work to part is less, since a side lies lower when it's relaxed as it was first made."]}, "run_times": ["search of a film's placings with PET-MAD (152 atoms): 200 s on 16 vCPUs (Intel Xeon).", "r²SCAN+rVV10 relaxation of a slab, 6 runs (32 to 152 atoms): 107 to 4,013 s each on 16 vCPUs (AMD EPYC, Intel Xeon).", "r²SCAN+rVV10 levels of a slab (152 atoms): 304 s on 16 vCPUs (Intel Xeon)."]}